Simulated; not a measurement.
{"formula": "Rb3Y3NbS8", "space_group": "R-3m", "property": "band gap", "method": {"name": "HSE06, without phonons or spin–orbit coupling", "program": "dft", "known_error": "In our one test on a magnet of a 4d or 5d metal HSE06's gap was about 2 eV wider than the measured one, and in 44 magnetic insulators of 3d metals it missed by 0.7 eV on average."}, "notes": ["Whether the gap is direct is judged in the zone of the magnetic cell, which is twice as large as the crystal's primitive cell and folds its bands.", "An atomic sphere holds only a third to three quarters of a 4d or 5d ion's spin.", "The remaining notes are on the crystal's structure and ground state.", "r²SCAN+rVV10 can choose the wrong magnetic order, or give one to a crystal that really has none."], "caution": "Some of these results are doubtful; see the notes after them.", "values": {"band_gap_eV": 1.28, "gap_type": "indirect", "least_direct_gap_eV": 1.44, "sizes_of_the_largest_moments_within_atomic_spheres_μB": {"Nb": 0.65}}, "structure": {"cell": {"a": 7.849, "c": 23.24}, "sites": [["Rb", "9d", 0.5, 0, 0.5], ["Y", "9e", 0.5, 0, 0], ["Nb", "3a", 0, 0, 0], ["S", "6c", 0, 0, 0.2684], ["S", "18h", 0.1558, 0.8442, 0.0612]], "relaxed_in": "r²SCAN+rVV10", "starting_structure": "a calculated one from the Alexandria database"}, "ground_state": {"method": "r²SCAN+rVV10", "program": "dft", "energy_above_hull_meV_per_atom": 68, "band_gap_eV": 0.34, "magnetic_order": "antiferromagnetic", "kind_of_order_is_decided_in_this_method": false}, "notes_on_the_results": {"notes": ["HSE06 can hold up moments and open a false gap in a compound of a 4d or 5d metal that is really a metal, as many ruthenates and molybdates are.", "The remaining notes are on the crystal's structure and ground state.", "The magnetic order is undecided, since the lowest states are too close to rank with confidence. The spins lie 7.8 Å or more apart and hardly couple, so they would be paramagnetic at all but the lowest temperatures.", "The gap depends on the order: in r²SCAN+rVV10 and on the same k-points, another state, with a net moment of 1.0 μB per formula unit, has a gap that is 0.09 eV narrower."]}, "run_times": {"this_property": ["HSE06 single point with band energies (30 atoms, 15 k-points, bands at 10 k-points, spin-polarised): 3.0 min on 32 vCPUs (Intel Xeon)."]}}